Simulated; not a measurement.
{"formula": "Sr3LaAl8", "space_group": "P3m1", "property": "optical response and colour of a metal", "method": {"name": "r²SCAN", "program": "dft", "known_error": "In our tests on 21 metals, its reflectance near 633 nm missed the measured one by 4 percentage points in the median, but by 19 to 28 in copper, TiN and AuAl₂, and in an earlier test by 38 in VN."}, "notes": ["The spectrum is that of independent particles, without local fields or spin–orbit coupling. The free electrons' damping isn't calculated, but taken as 0.1 eV. The transitions between bands are smeared by 0.1 eV, and their lifetimes, which would smooth peaks and dips, are left out.", "A reflectance is a flat surface's at normal incidence, and the colour is that of its mirror reflection in daylight. They and ε are means over polarisations. The film is free-standing and has that mean ε, and the sunlight is AM1.5G. The sphere is far smaller than the wavelength, and a value for a range is a mean over photon energy. The dip is the lowest clear local minimum from 390 to 750 nm, and its place is only rough.", "r²SCAN misplaces the f levels of La, so the transitions from or to them are unreliable.", "The lowest plasmon is taken as the first energy at which ε₁ rises through zero with an ε₂ under 2, or under 5 if that zero is sharp. The strongest peak of energy loss can lie far higher. Over 8 eV ε₁ often grazes zero, so the plasmon can be many eV wide, and another zero could have counted. Its energy hasn't been tested against measurement."], "caution": "The crystal's structure or ground state is in some doubt; see the notes after the results.", "structure": {"cell": {"a": 5.825, "c": 9.527}, "sites": [["La", "1a", 0, 0, 0], ["Sr", "1a", 0, 0, 0.3633], ["Sr", "1b", "1/3", "2/3", 0.4965], ["Sr", "1b", "1/3", "2/3", 0.8619], ["Al", "1c", "2/3", "1/3", 0.4356], ["Al", "1c", "2/3", "1/3", 0.9308], ["Al", "3d", 0.4986, 0.5014, 0.1764], ["Al", "3d", 0.8361, 0.1639, 0.6833]], "relaxed_in": "r²SCAN", "starting_structure": "a guess, made by putting other elements into a known structure and scaling its cell"}, "values": {"unscreened_plasma_energy_of_free_electrons_eV": 3.75, "least_unscreened_plasma_energy_over_polarisations_eV": 3.64, "polarisation_of_plasmon_and_onset": "none, as they are those of the mean ε", "lowest_plasmon_eV": 12.55, "interband_onset_eV": null, "reflectance_percent": {"450 nm": 58, "550 nm": 58, "633 nm": 59, "650 nm": 60}, "permittivity_at_633_nm": {"ε1": -4.9, "ε2": 19}, "dip_in_reflectance": {"wavelength_nm": 390, "reflectance_percent": 55}, "interband_ε2": {"0.5 eV": 88, "0.75 eV": 61, "1 eV": 32, "1.25 eV": 25, "1.5 eV": 24, "2 eV": 19, "3 eV": 13, "5 eV": 5.7}, "plasmonic_quality_−ε1/ε2_at_633_nm": 0.25, "colour_CIELAB": {"L*": 81, "a*": 0, "b*": 0, "C*": 1}, "sunlight_absorbed_by_an_opaque_piece_percent": 36, "daylight_through_a_10_nm_film_percent": 23, "width_of_hyperbolic_range_eV": 0.0, "absorption_of_a_small_sphere_in_water_um2_per_um3": {"400 to 700 nm": 16, "700 to 1350 nm": 5.2}, "mean_interband_ε2_from_800_to_2500_nm": 42}, "ground_state": {"method": "r²SCAN", "program": "dft", "energy_above_hull_meV_per_atom": 40, "magnetic_order": "none"}, "notes_on_the_results": {"notes": ["The free electrons' plasma energy is 3.75 eV (3.8 across c and 3.6 along c). With the transitions between bands, the lowest plasmon lies at 12.55 eV, where the mean ε₁ rises through zero and ε₂, with the free electrons' part, is 0.17.", "The mean ε₂ of the transitions between bands is already over 1 at 0.3 eV, the lowest energy that is looked at, so no onset is given. A clear window, in which it stays under 1 just above the plasmon, is looked for only where the plasmon lies under 5 eV.", "At 633 nm, depending on the polarisation, it reflects 57% across c and 63% along c, a contrast of 6 points.", "The absorption of a small sphere of it in water has no strong, clear peak between 0.5 and 5 eV, but rises to 88 μm² per μm³ by 5 eV. The sphere's plasmon needs ε₁ near −3.5 and a small ε₂.", "The remaining notes are on the crystal's structure and ground state.", "Another structure of this formula, one from Alexandria in space group R3m, lies 26 meV per atom below the crystal."]}, "run_times": {"this_property": ["r²SCAN single point with independent-particle optics (12 atoms, 288 k-points, 141 bands, k·p interpolation between the k-points): 2.3 min on 4 vCPUs (Intel Xeon)."]}}